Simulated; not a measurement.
{"formula": "K2BiAlTe4", "space_group": "I-42m", "property": "refractive index and optical absorption", "method": {"name": "r²SCAN with spin–orbit coupling, by independent particles, with the shift that would give HSE06's gap without the coupling, and without excitons, local fields or phonons", "program": "dft", "known_error": "In our tests it missed 15 measured gaps of compounds of Tl, Pb or Bi by 0.4 eV on average, mostly too low, and eight refractive indices were 4% too high."}, "notes": ["Each transition is smeared by 0.1 eV, which limits how well an onset is placed.", "The remaining notes are on the crystal's structure and ground state.", "Without spin–orbit coupling, the gap in r²SCAN+rVV10 of a compound of Pb, Bi or Po can be far wider than the real one, as it is in PbTe and Bi₂Te₃.", "With spin–orbit coupling a gap in r²SCAN+rVV10 is usually too narrow, so it needn't be nearer the real one than the gap without."], "caution": "Some of these results are doubtful; see the notes after them.", "values": {"refractive_index_at_long_wavelengths": 3.0, "electronic_permittivity": 8.99, "refractive_index_at_589_nm": 3.09, "refractive_index_at_589_nm_by_polarisation": {"across c": 2.53, "along c": 3.97}, "birefringence_at_long_wavelengths": 0.652, "birefringence_at_589_nm": 1.437, "abbe_number": null, "onset_of_direct_absorption_at_1_per_μm_eV": 1.4, "onset_above_band_gap_eV": 0.66, "onset_of_direct_absorption_at_10_per_μm_eV": 1.51, "direct_absorption_at_589_nm_per_μm": 10, "efficiency_of_an_ideal_solar_cell_0.5_μm_thick_by_direct_absorption_percent": 13.3}, "structure": {"cell": {"a": 8.567, "c": 7.511}, "sites": [["K", "4c", 0, 0.5, 0], ["Bi", "2a", 0, 0, 0], ["Al", "2b", 0, 0, 0.5], ["Te", "8i", 0.1752, 0.1752, 0.2873]], "relaxed_in": "r²SCAN+rVV10", "starting_structure": "a calculated one from the Alexandria database"}, "ground_state": {"method": "r²SCAN+rVV10", "program": "dft", "energy_above_hull_meV_per_atom": 60, "magnetic_order": "none"}, "notes_on_the_results": {"notes": ["Every transition is moved up by 0.22 eV, which without the coupling would make the least direct gap 1.86 eV, as in HSE06. The coupling narrows r²SCAN's least direct gap by 0.46 eV, to 1.18 eV, which the shift makes 1.40 eV. It narrows r²SCAN's band gap by 0.41 eV, and the same change turns the 1.14 eV in HSE06 into 0.73 eV.", "Up to 8 eV, the mean ε₂, smoothed by 0.1 eV, has peaks of 8.3 at 1.7 eV, 9.6 at 3.3 eV and 8.9 at 5.5 eV.", "Light of 589 nm lies above the direct gap, so the index there is the real part of a complex one, which we haven't tested and which can change fast with the wavelength. The mean index rises by 0.5688 from 656 to 486 nm, for an Abbe number of 3.7, which doesn't count, since the crystal absorbs at or near those wavelengths.", "Sunlight (AM1.5G) offers 58.6 mA/cm² above the band gap of 0.73 eV, of which a film 500 nm thick on a mirror, with no reflection at its front, absorbs 32.8 by direct transitions. With only the radiative loss of a perfect absorber with that gap, a film's efficiency would be 13.3%. With so indirect a gap a real film also absorbs with a phonon's help, as silicon does, and could be far more efficient.", "Without the coupling, by the same functional and shift, absorption would reach 1 per μm at 1.86 eV, which is 0.72 eV above its band gap of 1.14 eV; at 589 nm the absorption would be 22 per μm and the index 3.59; a film's efficiency would be 13.6%."]}, "run_times": {"this_property": ["r²SCAN single point, 2 runs (8 atoms): 7 s (32 k-points) and 12 s (144 k-points) on 4 vCPUs (Intel Xeon).", "r²SCAN single point with band energies, 3 runs (8 atoms, 32 k-points): from 15 s (bands at 38 k-points) to 18 s (bands at 45 k-points) on 4 vCPUs (Intel Xeon), summing to 50 s.", "HSE06 single point with band energies (8 atoms, 4×4×4 k-mesh, bands at 1 k-point): 43 s on 16 vCPUs (Intel Xeon).", "r²SCAN+SOC single point with band energies (8 atoms, 32 k-points, with a search for the band edges over many further k-points): 17 s on 16 vCPUs (Intel Xeon).", "r²SCAN+SOC single point with independent-particle optics (8 atoms, 192 k-points, 5,184-point k-mesh for the optics, 196 bands): 16 min on 16 vCPUs (Intel Xeon).", "r²SCAN single point with independent-particle optics (8 atoms, 192 k-points, 5,184-point k-mesh for the optics, 98 bands): 2.2 min on 16 vCPUs (Intel Xeon).", "r²SCAN single point with independent-particle optics (8 atoms, 4×4×4 k-mesh, 98 bands, k·p interpolation between the k-points): 33 s on 4 vCPUs (Intel Xeon).", "Together these used 5.3 vCPU-hours."]}}